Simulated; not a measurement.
{"formula": "BiScO3", "space_group": "R3c", "property": "point defect", "of": {"defect": "Sn on Bi's site"}, "method": {"name": "HSE06 supercell at one k-point, with the atoms held where r²SCAN left them after a search in PBEsol, and corrected for its size", "program": "VASP 6.6.1, with our DFT code for the band gap and the permittivities, and pydefect 0.10.1 for the correction"}, "notes": ["Charges from +1 to −1 were calculated, in a supercell of 60 atoms whose images lie 10.0 Å apart. There, at one mean-value k-point, away from Γ, VASP relaxed nine defect structures with PBEsol, and then, with r²SCAN, the best at each charge that the defect held. A relaxation stops, often at its first step in the second functional, once it is predicted to gain under 4 meV more in the first or 8 meV in the second, and that gain is counted. One that runs out of steps may have up to 50 meV left. The size correction (after Kumagai and Oba) uses a static permittivity of 26 to 40 by axis.", "Only the nearest neighbours are listed, so longer bonds may be left out.", "In such a compound of Bi, HSE06's gap may be too wide as well as too narrow, and the levels' depths err with it.", "The remaining notes are on the crystal's structure and ground state.", "With spin–orbit coupling a gap in r²SCAN is usually too narrow, so it needn't be nearer the real one than the gap without."], "caution": "Some of these results are doubtful; see the notes after them.", "structure": {"cell": {"a": 5.756, "c": 14.423}, "sites": [["Bi", "6a", 0, 0, 0], ["Sc", "6a", 0, 0, 0.2148], ["O", "18b", 0.1013, 0.359, 0.2772]], "relaxed_in": "r²SCAN", "starting_structure": "a calculated one from the Materials Project"}, "values": {"host_band_gap_eV": 4.29, "stable_charges": [1, -1], "transition_levels": [{"charges": "+1/-1", "above_valence_band_eV": 2.5, "below_conduction_band_eV": 1.79}]}, "ground_state": {"method": "r²SCAN", "program": "our DFT code", "energy_above_hull_meV_per_atom": 27, "magnetic_order": "none"}, "notes_on_the_results": {"notes": ["VASP then ran HSE06 on three of the defect's structures and on the perfect cell, with the atoms held. Those are the states that were stable in r²SCAN or might become so, and the hybrid hasn't tested any other charge. The valence-band top is the perfect cell's highest level, moved by r²SCAN's step from its k-point to the true top, and the gap of 4.3 eV is HSE06's by our DFT code. These values leave out spin–orbit coupling, which narrows the ground state's gap by 0.46 eV.", "As the Fermi level rises through the gap, the defect's charge goes from +1 to −1. (+1/−1) lies 2.50 eV above the valence-band top and 1.79 eV below the conduction-band bottom. It takes more than one electron at once (negative U), and there the charge 0 lies 0.48 eV higher.", "Counting from the valence-band top, the study from r²SCAN's energies, in the same gap, has (+1/−1) at 2.49 eV.", "At a charge of −1, it has 6 O at 2.29 to 2.69 Å, where Bi had 6 O at 2.26 to 2.56 Å. At a charge of +1, it has 6 O at 2.15 Å, where Bi had 6 O at 2.26 to 2.56 Å.", "Another form of this crystal is 2 meV per atom lower, so this one may be unstable to a distortion that this supercell can't hold.", "The remaining notes are on the crystal's structure and ground state.", "Without spin–orbit coupling, a wide gap in r²SCAN of an oxide of Bi is typically within about 10% of the measured edge of absorption."], "on_the_method": {"known_error": "Twenty donors' levels were 0.13 eV from measured ones on average, but the eight deeper than 0.1 eV were 0.3 off and the worst 1.2."}}, "run_times": {"this_property": ["Our DFT code, r²SCAN single point (10 atoms, 4×4×4 k-mesh): 10 s on 4 vCPUs (Intel Xeon).", "Our DFT code, HSE06 single point with band energies (10 atoms, 50 k-points, bands at 4 k-points): 23 s on 16 vCPUs (AMD EPYC).", "Our DFT code, r²SCAN single point with band energies (10 atoms, 5×5×5 k-mesh, bands at 4 k-points): 6 s on 4 vCPUs (AMD EPYC 9R45).", "Our DFT code, r²SCAN DFPT Γ-point phonons, permittivity and Born charges with their ground state (10 atoms, 4×4×4 k-mesh, further k-points of its own for the field's response): 18 s on 16 vCPUs (AMD EPYC).", "pydefect, finite-size charge corrections, 10 runs: 2 to 3 s each on 4 vCPUs (AMD EPYC), summing to 27 s.", "Its runs, timed or not, include those on the perfect crystal, and the semilocal search for the defect's structures."]}}